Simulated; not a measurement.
{"formula": "AgWO4", "space_group": "P2/c", "property": "altermagnetism and spin splitting", "method": {"name": "r²SCAN", "program": "dft", "known_error": "Its classing of a given order agreed with a second analysis for all 137 antiferromagnets in our tests, so it is as sure as the calculated order and structure."}, "notes": ["These values belong to the calculated collinear order, which may well not be the real one, and another order would have others.", "The values leave out spin–orbit coupling.", "The remaining notes are on the crystal's structure and ground state.", "r²SCAN can choose the wrong magnetic order, or give one to a crystal that really has none."], "caution": "The crystal's structure or ground state is in some doubt; see the notes after the results.", "structure": {"cell": {"a": 4.969, "b": 6.103, "c": 4.991, "beta": 93.4}, "sites": [["Ag", "2e", 0, 0.1812, 0.25], ["W", "2f", 0.5, 0.6685, 0.25], ["O", "4g", 0.2573, 0.1446, 0.5952], ["O", "4g", 0.2978, 0.4045, 0.0483]], "relaxed_in": "r²SCAN", "starting_structure": "a calculated one from the Open Quantum Materials Database"}, "values": {"is_altermagnet": false, "largest_spin_moment_within_a_sphere_μB": 0.41}, "ground_state": {"method": "r²SCAN", "program": "dft", "energy_above_hull_meV_per_atom": 44, "magnetic_order": "antiferromagnetic"}, "notes_on_the_results": {"notes": ["In the calculated order, spins are parallel out to 4.62 Å, and opposed in all of the Ag–Ag pairs at 4.97 Å and in none at 4.99 Å. The real crystal's pattern can be another.", "It isn't an altermagnet, since a translation takes one spin's atoms to the other's, which makes the two spins' bands the same at every k-point. None of the orders that were searched is one.", "The remaining notes are on the crystal's structure and ground state.", "Without a U, the gap in r²SCAN of a compound with moments on an open d shell can be several times too narrow."]}}